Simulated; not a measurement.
{"formula": "GaTe", "space_group": "C2/m", "property": "refractive index and optical absorption", "method": {"name": "r²SCAN+rVV10 by independent particles, moved to HSE06's gap, without excitons, local fields, phonons or spin–orbit coupling", "program": "dft", "known_error": "In our tests on 54 crystals with direct gaps over 1.2 eV, it missed the refractive index measured below the gap by 3% on average, while Abbe numbers were about a quarter too high, and absorption near the edge was often only half the measured."}, "notes": ["Local fields would lower the index and the absorption most for light polarised perpendicular to its layers. In our tests on four layered semiconductors, that index less the one within the layers was 0.2 to 0.6 too high, so a large birefringence may be half the real one, and a small one many times too small or of the wrong sign. If p, d or f levels of Te form a band edge, spin–orbit coupling mixes them, which can brighten a weak or forbidden transition, though not one that parity forbids, and can shrink the spread between polarisations.", "The onsets share the error of HSE06's gap. In our tests on 150 semiconductors to which it gave 1 to 4 eV, HSE06 missed the measured gap by 0.3 eV on average, and was up to about 1 eV too narrow in ionic ones.", "Coordinates of k are in the reciprocal axes of the conventional cell.", "The remaining notes are on the crystal's structure and ground state.", "The gap in r²SCAN+rVV10 is typically 20 to 30% too narrow, by our tests."], "caution": "Some of these results are doubtful; see the notes after them.", "structure": {"cell": {"a": 17.595, "b": 4.084, "c": 10.542, "beta": 105.27}, "sites": [["Ga", "4i", 0.0629, 0, 0.0825], ["Ga", "4i", 0.2604, 0, 0.6987], ["Ga", "4i", 0.3623, 0, 0.5829], ["Te", "4i", 0.0409, 0, 0.3254], ["Te", "4i", 0.3395, 0, 0.3248], ["Te", "4i", 0.345, 0, 0.9481]], "relaxed_in": "r²SCAN+rVV10", "starting_structure": "a measured one from the Crystallography Open Database"}, "values": {"refractive_index_at_long_wavelengths": 2.99, "electronic_permittivity": 8.94, "refractive_index_at_589_nm": 3.48, "refractive_index_at_589_nm_by_polarisation": {"along b": 3.44, "at 3° from c": 3.44, "nearly perpendicular to the bc plane": 3.58}, "birefringence_at_long_wavelengths": 0.073, "birefringence_at_589_nm": 0.148, "abbe_number": null, "onset_of_direct_absorption_at_1_per_μm_eV": 1.98, "onset_above_band_gap_eV": 0.3, "onset_of_direct_absorption_at_10_per_μm_eV": 2.7, "direct_absorption_at_589_nm_per_μm": 2.7, "efficiency_of_an_ideal_solar_cell_0.5_μm_thick_by_direct_absorption_percent": 22.1}, "measured": ["Measured: electronic permittivity 6.2."], "ground_state": {"method": "r²SCAN+rVV10", "program": "dft", "energy_above_hull_meV_per_atom": 0, "magnetic_order": "none"}, "notes_on_the_results": {"notes": ["Every transition is moved up by 0.38 eV, which makes the least direct gap 1.70 eV, as in HSE06. The band gap in HSE06 is 1.68 eV, and without phonons nothing is absorbed between the two.", "The transition across r²SCAN+rVV10's least direct gap, at a point near k = (1, 0, −0.37), is weak: its Kane energy 2|p|²/m is 0.44 eV, as a mean over polarisations. The first transition at that point whose mean Kane energy is 1 eV or more lies 0.20 eV higher.", "Some polarisation reaches 1 per μm at 1.75 eV, and at 2.26 eV all of them do, a spread of 0.50 eV.", "Up to 9 eV, the mean ε₂, smoothed, has a peak of 17 at 4.3 eV.", "Light of 589 nm lies above the direct gap, so the index there is the real part of a complex one, which we haven't tested and which can change fast with the wavelength. The mean index rises by 0.3462 from 656 to 486 nm, for an Abbe number of 7.2, which doesn't count, since the crystal absorbs at or near those wavelengths.", "Sunlight (AM1.5G) offers 23.0 mA/cm² above the band gap of 1.68 eV, of which a film 500 nm thick on a mirror, with no reflection at its front, absorbs 17.4. With only the radiative loss of a perfect absorber with that gap, a film's efficiency would be 22.1%.", "Spin–orbit coupling, which is left out, narrows the least direct gap by 0.06 eV, and may move the onsets by as much."]}, "run_times": {"this_property": ["HSE06 single point with band energies (12 atoms, 60 k-points, bands at 5 k-points): 1.8 min on 32 vCPUs (AMD EPYC).", "r²SCAN+rVV10 single point with independent-particle optics, 2 runs (12 atoms, 60 k-points): 45 s (1 k-point for the optics, 20 empty bands) and 14 min (65 empty bands) on 4 vCPUs (Intel Xeon).", "Together these used 2.0 vCPU-hours."]}}